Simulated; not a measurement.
{"property": "migration barrier of a dopant or an impurity", "host": "MgO", "host_structure": "rock-salt", "guest": "H", "defect": "interstitial H", "charge": -1, "unpaired_electrons": 0, "choice_of_charge": "A rough first look in r²SCAN tried the charges +1 and −1. This one was taken as the lowest of those over part of the gap. It needn't be the stable one at a given Fermi level.", "definition": "The highest point of the lowest path that was found on which the guest can travel without end in at least one direction, counted from the defect's lowest form (a form is a relaxed local minimum), at a fixed charge and spin. As for diffusion in equilibrium, the path needn't pass through that form, though a guest that starts there has to get out of it first. The guest may take a host atom's site while that atom stays beside it (within 3.3 Å for the lowest form, unless the path has a lower one, and about 4.7 Å on the way, or 0.3 Å more in the larger cell). It leaves out the energy to form the defect, and any trapping at others.", "method": "Plane-wave PAW DFT in our DFT code, on the host's r²SCAN lattice, with the supercell fixed and all atoms free. Forms were relaxed from many starts and joined by climbing-image elastic bands, in r²SCAN at 420 eV, in 128 sites with one mean-value k-point. The search then went on from its low forms and hops in 250 sites with the Γ point. In all it took 37 relaxations and 14 bands in r²SCAN. r²SCAN's barrier is from single points on the deciding structures, at 520 eV with one mean-value k-point. HSE06's adds to each of those the change from r²SCAN to HSE06 in the 128-site cell, where both relaxed the forms and the bands. HSE06 had no search of its own. The barrier has no spin polarisation. Single points at 420 eV, with the searches' k-points, then tested the lowest form and the highest saddle against r²SCAN's triplet and, if that lay under 2.5 eV above, against a start with opposite spins. Warnings about magnetism can come from those. A charged cell has a uniform background, and no correction, which would nearly cancel in a barrier. There is no zero-point, thermal, spin–orbit or added dispersion term.", "known_errors": "Against measured barriers of interstitials, r²SCAN missed 13 in covalent semiconductors, mostly silicon, by 0.11 eV on average (at worst 0.75 too low); 5 of H, Li and He in TiO₂, SnO₂ and In₂O₃ by 0.42 eV on average (at worst 1.15 too low); and 10 loosely measured ones, most in nitrides, by 0.43 eV on average (at worst 1.15 too low). HSE06 did about as well. None was of a halogen or in HfO₂, ZrO₂ or Al₂O₃, and a measured barrier can include trapping or be along a harder direction. The search can miss a lower form or path. A second one, with other random starts and twice the effort, moved 3 of 97 barriers by over 0.1 eV. VASP, on the same structures, came within 0.02 eV of 18 r²SCAN barriers of closed-shell defects in hosts with a gap, on average, and 0.11 at worst.", "migration_barrier_eV": {"r2SCAN": 0.92, "HSE06": 0.87}, "r2SCAN_barrier_is_for_travel": "in all three dimensions", "directions": {"about": "These are r²SCAN's as relaxed, and those by extent count from form A. Directions and planes are in the conventional cell, and stand for their equivalents, which together may span more dimensions than one path does. All but the lowest had a lighter search, and so are upper bounds.", "r2SCAN_barriers_by_extent_of_travel_eV": {"in all three dimensions": 0.92}}, "path": {"about": "Structures and energies here are r²SCAN's as relaxed, before the final single points, and energies count from form A. A letter stands for all of a form's copies by symmetry, and a hop may be taken either way. Up to five of the lowest forms are listed, with those on the path. Other atoms than those named may lie well off their sites.", "forms": {"A": {"r2SCAN_energy_eV": 0.0, "is": "H between the sites. Nearest to the guest are 4 Mg at 1.77 Å and 4 O at 2.09 Å."}}, "hops": [{"hop": 1, "between": ["A", "A"], "largest_moves": "H by 2.1 Å", "r2SCAN_energies_along_it_eV": [0.0, 0.38, 0.92, 0.65, 0.15, 0.0], "is_the_highest": true}], "a_sequence_of_hops_that_repeats": [1], "at_the_highest_saddle": "Nearest to the guest are 2 Mg at 1.64 Å and 2 O at 1.97 Å."}, "r2SCAN_as_relaxed_by_sites_in_the_supercell_eV": {"128": 0.95, "250": 0.92, "128, for the larger cell's form and saddle": 0.95}, "structures": {"about": "The cells are the host's r²SCAN ones. The atoms are those within 4.5 Å of the guest, in Å from it, as r²SCAN relaxed them. The saddle needn't lie beside the lowest form.", "space_group": "Fm-3m (225)", "conventional_cell_ang": [[4.204, 0.0, 0.0], [0.0, 4.204, 0.0], [0.0, 0.0, 4.204]], "supercell_ang": [[0.0, 10.511, 10.511], [10.511, 0.0, 10.511], [10.511, 10.511, 0.0]], "lowest_form": ["H 0.00 0.00 0.00", "Mg -1.02 -1.02 1.02", "Mg 1.02 -1.02 -1.02", "Mg -1.02 1.02 -1.02", "Mg 1.02 1.02 1.02", "O -1.21 -1.20 -1.20", "O -1.21 1.21 1.21", "O 1.21 -1.21 1.21", "O 1.21 1.21 -1.21", "O 1.05 -1.05 -3.16", "O 3.16 -1.05 -1.05", "O 1.05 -3.16 -1.05", "O 3.16 1.05 1.05", "O -1.05 1.05 -3.16", "O -1.05 -3.16 1.05", "O -3.16 -1.05 1.05", "O -3.16 1.05 -1.05", "O 1.05 1.05 3.16", "O -1.05 -1.05 3.16", "O 1.05 3.16 1.05", "O -1.05 3.16 -1.05", "Mg -1.07 -1.07 -3.17", "Mg -1.07 -3.17 -1.07", "Mg -3.17 -1.07 -1.07", "Mg 1.07 -3.17 1.07", "Mg 3.17 -1.07 1.07", "Mg -3.17 1.07 1.07", "Mg -1.07 1.07 3.17", "Mg -1.07 3.17 1.07", "Mg 3.17 1.07 -1.07", "Mg 1.07 1.07 -3.17", "Mg 1.07 -1.07 3.17", "Mg 1.07 3.17 -1.07"], "highest_saddle": ["H 0.00 0.00 0.00", "Mg 0.00 -1.16 1.16", "Mg 0.00 1.15 -1.16", "O 0.00 1.39 1.39", "O 0.00 -1.40 -1.40", "Mg 1.96 1.06 1.06", "Mg -1.96 1.06 1.06", "Mg -1.96 -1.06 -1.06", "Mg 1.96 -1.06 -1.06", "O -2.09 1.08 -1.08", "O 2.09 1.08 -1.08", "O -2.09 -1.08 1.08", "O 2.09 -1.08 1.08", "O 0.00 3.20 -1.07", "O 0.00 -1.07 3.20", "O 0.00 1.07 -3.20", "O 0.00 -3.20 1.07", "Mg 0.00 3.26 1.10", "Mg 0.00 1.10 3.26", "Mg 0.00 -1.11 -3.26", "Mg 0.00 -3.26 -1.10", "Mg 2.10 3.17 -1.04", "Mg -2.10 3.17 -1.04", "Mg 2.10 -1.05 3.17", "Mg -2.10 -1.05 3.17", "Mg 2.10 1.04 -3.17", "Mg -2.10 1.04 -3.17", "Mg -2.10 -3.17 1.04", "Mg 2.10 -3.17 1.04", "O -2.12 3.21 1.05", "O 2.12 3.21 1.05", "O -2.12 1.05 3.21", "O 2.12 1.05 3.21", "O -2.12 -1.05 -3.21", "O 2.12 -1.05 -3.21", "O -2.12 -3.21 -1.05", "O 2.12 -3.21 -1.05", "Mg -4.16 1.04 -1.04", "Mg 4.16 1.04 -1.04", "Mg -4.16 -1.04 1.04", "Mg 4.16 -1.04 1.04", "O -4.18 1.05 1.05", "O 4.18 1.05 1.05", "O -4.18 -1.05 -1.05", "O 4.18 -1.05 -1.05", "Mg 0.00 3.18 -3.18", "Mg 0.00 -3.18 3.18"]}, "warnings_in_any_run_including_those_set_aside": {"cutoff_below_recommended": "The cutoff of 420 eV is below the recommended 500 eV."}, "run_times": ["a first look at one charge, with several r²SCAN relaxations side by side, in our DFT code (129 atoms): 171 s on 16 vCPUs (AMD EPYC).", "a stretch of the search, which is many r²SCAN relaxations and elastic bands, in our DFT code, 2 runs (129 to 251 atoms): 745 to 1,620 s each on 16 vCPUs (AMD EPYC).", "r²SCAN single point, in our DFT code, 2 runs (129 atoms): 19 to 25 s each on 16 vCPUs (AMD EPYC).", "r²SCAN single point, at the higher cutoff and on the finer mesh, in our DFT code, 2 runs (251 atoms): 60 to 62 s each on 16 vCPUs (AMD EPYC).", "relaxations in r²SCAN and then in HSE06, in our DFT code (129 atoms): 103 s on 16 vCPUs (AMD EPYC).", "elastic bands in r²SCAN and then in HSE06, with their ends' relaxations, in our DFT code (129 atoms): 351 s on 16 vCPUs (AMD EPYC).", "HSE06 single point, in our DFT code (129 atoms): 94 s on 16 vCPUs (AMD EPYC).", "r²SCAN single points that test a closed shell against spin-polarised states, in our DFT code, 3 runs (129 to 251 atoms): 42 to 144 s each on 16 vCPUs (AMD EPYC)."]}